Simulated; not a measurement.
{"formula": "Rh2VTe6", "space_group": "C2/m", "property": "electric field gradients and quadrupole couplings", "method": {"name": "r²SCAN+rVV10", "program": "dft", "known_error": "In our tests on 74 crystals, none a known magnet or with a U, 83 quadrupole couplings lay typically 10% from the measured ones, but small ones can be far off, and in four salts with nearly degenerate d orbitals Fe's Mössbauer splittings were mostly 1.6 to 3 times too large."}, "notes": ["The gradients are for atoms at rest. Vzz is the tensor's principal value of largest size. A coupling is the size of eQVzz/h, for the isotope's tabulated quadrupole moment Q (Stone, IAEA, INDC(NDS)-0833, 2021). A site's number counts its element's sites in the structure's order.", "Spin–orbit coupling is left out, which can move the gradients at and beside Te. In our tests it moved some heavy elements' by next to nothing, and Bi's in Bi₂Se₃ by over half.", "The gradients are those of the magnetic state, whose order, uneven filling of the orbitals or slight distortion can give a site a gradient or an asymmetry that the structure's symmetry forbids. Where it makes a site's atoms differ, the largest is given. An NQR line leaves out the hyperfine field of that order, which would split it.", "The remaining notes are on the crystal's structure and ground state.", "r²SCAN+rVV10 can give a metal moments that are too large, or that the real one lacks, and can choose the wrong order."], "caution": "Some of these results are doubtful; see the notes after them.", "values": {"sites": {"Rh": {"Vzz_1e21_V_per_m2": 1.74, "asymmetry": 0.52}, "V": {"Vzz_1e21_V_per_m2": 3.32, "asymmetry": 0.98, "isotope": "51V", "quadrupole_coupling_size_MHz": 4.18, "highest_NQR_line_MHz": 0.803}, "Te1": {"Vzz_1e21_V_per_m2": -22.5, "asymmetry": 0.42}, "Te2": {"Vzz_1e21_V_per_m2": -13.9, "asymmetry": 0.18}, "Te3": {"Vzz_1e21_V_per_m2": 21.0, "asymmetry": 0.99}}}, "structure": {"cell": {"a": 13.162, "b": 3.775, "c": 10.588, "beta": 118.28}, "sites": [["Rh", "4i", 0.3452, 0, 0.6838], ["V", "2a", 0, 0, 0], ["Te", "4i", 0.0038, 0, 0.7472], ["Te", "4i", 0.315, 0, 0.4175], ["Te", "4i", 0.3324, 0, 0.9246]], "relaxed_in": "r²SCAN+rVV10", "starting_structure": "a calculated one from the Alexandria database"}, "ground_state": {"method": "r²SCAN+rVV10", "program": "dft", "energy_above_hull_meV_per_atom": 94, "magnetic_order": "antiferromagnetic"}, "notes_on_the_results": {"notes": ["By Löwdin's projections, V's d orbitals hold 3.88 electrons, and dxy + dx²−y² − (dxz + dyz)/2 − dz² is +0.17, with z along the axis of Vzz. These counts move charge from anions to cations, so they compare only between sites with like neighbours, and to about 0.03 electron. A positive imbalance makes Vzz more positive, but uneven p orbitals, which aren't counted, often outweigh it.", "At Rh, Te1, Te2 and Te3, a coarser mesh of k-points may change the gradient by up to a quarter, or by 0.04 × 10²¹ V/m² where it is small.", "Where the asymmetry is near 1, Vzz's sign and axis say little.", "The remaining notes are on the crystal's structure and ground state.", "In its magnetic order, a distortion strains the crystal by up to 1.8% and shifts atoms by up to 0.08 Å, which is averaged out in the structure that is given."]}, "run_times": {"this_property": ["r²SCAN+rVV10 single point with electric field gradients, 2 runs (18 atoms, spin-polarised): 2.5 min (216 k-points) and 4.4 min (462 k-points) on 16 vCPUs (AMD EPYC).", "r²SCAN+rVV10 single point (18 atoms, 216 k-points, spin-polarised): 3.0 min on 16 vCPUs (AMD EPYC).", "Together these used 2.7 vCPU-hours."]}}